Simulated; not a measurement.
{"formula": "TiP", "space_group": "P6_3/mmc", "property": "vacancy", "of": {"defect": "P vacancy", "site": ["P", "2c", "1/3", "2/3", 0.25], "charge": 0}, "method": {"name": "r²SCAN supercell, relaxed in a fixed cell", "program": "dft", "known_error": "In 25 pure metals the vacancy's energy was 0.3 eV from the measured one on average and up to 1.1 eV off; no alloy or metallic compound was checked, and of magnetic compounds only two oxides, whose O vacancies were 0.3 and 0.9 eV too high."}, "notes": ["It is in a supercell of 56 atoms that repeats every 9.3 Å.", "In the compound the chemical potential of P is at most its element's, and wherever it is lower, the vacancy costs less by as much.", "An element's sites are numbered in the order in which the structure lists them."], "caution": "The crystal's structure or ground state is in some doubt; see the notes after the results.", "values": {"formation_energy_with_its_atom_put_in_its_element_eV": 3.59, "the_same_with_no_atom_moved_eV": 3.93, "element_as": "black P (space group Cmce; measured enthalpies usually start from red P or else from white P, which lies higher)", "change_of_net_moment_muB": 0.0}, "structure": {"cell": {"a": 3.498, "c": 11.677}, "sites": [["Ti", "4f", "1/3", "2/3", 0.6165], ["P", "2a", 0, 0, 0], ["P", "2c", "1/3", "2/3", 0.25]], "relaxed_in": "r²SCAN", "starting_structure": "a calculated one from the Materials Project"}, "ground_state": {"method": "r²SCAN", "program": "dft", "energy_above_hull_meV_per_atom": 0, "magnetic_order": "none"}, "notes_on_the_results": {"notes": ["Of the sites that DFT relaxed, the cheapest is P2.", "Relaxing moves the nearest atoms: 6 Ti by 0.11 Å outwards.", "A learned potential (PET-OMat) gave DFT its first guesses, and found no other low minimum by pushing the atoms around this vacancy. Also relaxed: P1, 0.15 eV higher (its largest move is Ti's 0.08 Å). That comparison is only on the relaxation's coarser k-points.", "The remaining notes are on the crystal's structure and ground state.", "Learned potentials relaxed some other structures of this formula and put them higher, and DFT didn't calculate them, so one may still be lower."]}, "run_times": {"this_property": ["The learned potential PET-OMat, relaxations of a supercell with a vacancy (55 atoms, 2 defect positions): 36 s on 16 vCPUs (AMD EPYC).", "r²SCAN relaxation in a fixed cell, 3 runs (3×3×3 k-mesh, 4 steps): from 21 s (55 atoms) to 35 s (56 atoms) on 16 vCPUs (AMD EPYC), summing to 83 s.", "r²SCAN single point, 7 runs (55 atoms): from 15 s (3×3×3 k-mesh) to 60 s (245 k-points) on 16 vCPUs (AMD EPYC), summing to 3.7 min.", "r²SCAN single point, 2 runs (8 atoms): 5 s (189 k-points) and 16 s (1,715 k-points) on 4 vCPUs (AMD EPYC).", "Together these used 92 vCPU-minutes.", "Its runs, timed or not, include those on the perfect crystal, but not any shared ones behind its element's energy."]}}